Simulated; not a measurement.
{"formula": "ZnInAlS4", "space_group": "I-4", "property": "electronic permittivity and Born charges", "method": {"name": "HSE06 perturbation theory, with the ions held, on the structure from r²SCAN", "program": "dft", "known_error": "In our tests of HSE06 on 19 crystals without moments, the electronic permittivity was typically 2% from the measured one, and at worst 35% too low."}, "notes": ["The indices and the reflectance, at normal incidence, hold well below the gap and above the vibrations, and the polarisability is by Clausius and Mossotti's relation. A single permittivity is a mean over directions, and the single index and the reflectance follow from the mean electronic permittivity. The principal indices are listed lowest first, and the birefringence is their spread.", "Tensors have x along a and y in the plane of a and b, and a Born tensor is that of the atom at its site's listed position, with a row for each direction of the field.", "The structure's stability wasn't tested in HSE06.", "The remaining notes are on the crystal's structure and ground state.", "The gap in r²SCAN is typically 20 to 30% too narrow, by our tests."], "caution": "Some of these results are doubtful; see the notes after them.", "values": {"electronic_permittivity": 4.91, "refractive_index": 2.22, "principal_refractive_indices": [2.207, 2.22, 2.22], "birefringence": 0.013, "reflectance_below_the_gap": 0.143, "electronic_polarisability_Å3_per_formula_unit": 21.5, "electronic_permittivity_tensor": [[4.93, 0, 0], [0, 4.93, 0], [0, 0, 4.87]], "born_charges_e": [{"site": "Zn", "mean": 2.06, "tensor": [[2.18, -0.21, 0], [0.21, 2.18, 0], [0, 0, 1.8]]}, {"site": "In", "mean": 2.86, "tensor": [[2.96, 0.28, 0], [-0.28, 2.96, 0], [0, 0, 2.65]]}, {"site": "Al", "mean": 2.52, "tensor": [[2.28, -0.24, 0], [0.24, 2.28, 0], [0, 0, 3.02]]}, {"site": "S", "mean": -1.86, "tensor": [[-1.9, -0.29, 0.45], [-0.37, -1.8, -0.38], [0.5, -0.45, -1.87]]}]}, "structure": {"cell": {"a": 5.526, "c": 10.413}, "sites": [["Zn", "2a", 0, 0, 0], ["In", "2b", 0, 0, 0.5], ["Al", "2c", 0, 0.5, 0.25], ["S", "8g", 0.2345, 0.2444, 0.1354]], "relaxed_in": "r²SCAN", "starting_structure": "a calculated one, made by putting other elements into a structure from the Materials Project or the Crystallography Open Database and relaxing it with the learned potential PET-OMat"}, "ground_state": {"method": "r²SCAN", "program": "dft", "energy_above_hull_meV_per_atom": 3, "magnetic_order": "none"}, "notes_on_the_results": {"notes": ["Those differ slightly, which adds to the error of any difference between the runs, and can by itself fail a check.", "The field's k-mesh was a little too coarse. So HSE06's response is corrected by two thirds of the change that r²SCAN shows from that mesh to a converged one, since HSE06's electronic permittivity changed by about that share in our tests. Uncorrected, the mean electronic permittivity is 4.80."]}, "run_times": {"this_property": ["HSE06 single point (7 atoms, 32 k-points): 12 s on 16 vCPUs (AMD EPYC).", "HSE06 DFPT permittivity and Born charges with their ground state (7 atoms, 32 k-points): 5.7 min on 16 vCPUs (AMD EPYC).", "r²SCAN DFPT permittivity and Born charges with their ground state (7 atoms, 32 k-points): 32 s on 4 vCPUs (AMD EPYC).", "r²SCAN DFPT permittivity and Born charges with their ground state (7 atoms, 5×5×5 k-mesh, further k-points of its own for the field's response): 10 s on 16 vCPUs (AMD EPYC).", "Together these used 98 vCPU-minutes."]}}